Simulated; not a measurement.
{"formula": "Cs4KCuSb2", "space_group": "R-3m", "property": "spin–orbit splittings at the band edges", "method": {"name": "r²SCAN with spin–orbit coupling", "program": "dft", "known_error": "In our tests on 11 semiconductors with no atom heavier than tellurium, r²SCAN's split-off energies were typically 5% under the measured ones (in Carrier and Wei, arXiv:cond-mat/0403409), while its gaps are usually too narrow, and its spin splittings have had only one test against measurement (Sakano et al., arXiv:1205.3005)."}, "notes": ["The bands, and so the gap, were made self-consistent with spin–orbit coupling, with no atom moved.", "The crystal has an inversion, which with time reversal keeps every level twofold, so no band's spins are split.", "Coordinates of k are in the reciprocal axes of the conventional cell.", "The remaining notes are on the crystal's structure and ground state.", "Without spin–orbit coupling, a narrow gap in r²SCAN+rVV10 of a compound of Sb, Te, Hg or Tl can be too wide as well as too narrow."], "values": {"r²SCAN_gap_without_the_coupling_eV": 1.09, "r²SCAN_gap_with_the_coupling_eV": 1.08, "valence_top_at": "zone-boundary point k = (0.5, 0, 0.5)", "conduction_bottom_at": "Γ", "valence_spin_splitting_meV": 0, "valence_spin_splitting_coefficient_α_eV_Å": 0, "conduction_spin_splitting_meV": 0, "conduction_spin_splitting_coefficient_α_eV_Å": 0}, "structure": {"cell": {"a": 6.358, "c": 28.998}, "sites": [["Cs", "6c", 0, 0, 0.1424], ["Cs", "6c", 0, 0, 0.2845], ["K", "3a", 0, 0, 0], ["Cu", "3b", 0, 0, 0.5], ["Sb", "6c", 0, 0, 0.4144]], "relaxed_in": "r²SCAN+rVV10", "starting_structure": "a calculated one from the Open Quantum Materials Database"}, "ground_state": {"method": "r²SCAN+rVV10", "program": "dft", "energy_above_hull_meV_per_atom": 58, "magnetic_order": "none"}, "notes_on_the_results": {"notes": ["Without the coupling, neither edge is a threefold level that lies clear of the other bands, so no split-off energy is given."]}, "run_times": {"this_property": ["r²SCAN single point, 2 runs (8 atoms): 5 s (36 k-points) and 26 s (108 k-points) on 4 vCPUs.", "r²SCAN single point with band energies, 2 runs (8 atoms, 36 k-points): 8 s (bands at 27 k-points) and 13 s (bands at 40 k-points) on 4 vCPUs.", "r²SCAN+SOC single point with band energies (8 atoms, 36 k-points, with a search for the band edges over many further k-points): 13 s on 16 vCPUs (Intel Xeon).", "Together these used 6.9 vCPU-minutes."]}}